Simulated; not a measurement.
{"property": "XPS core-level shifts at a defect", "host": "monoclinic ZrO₂", "formula": "ZrO2", "space_group": "P2_1/c", "defect": "S on a site of O", "symbol": "S_O(0)", "charge": 0, "series": ["Core-level shifts of the host's atoms around a guest on a site of O in monoclinic ZrO₂"], "method": "Every value is calculated by DFT, and not measured, in the plane-wave PAW program VASP 6.6.1. The cell has 144 sites, on a lattice from r²SCAN in our DFT code, with one mean-value k-point, a cutoff of 410 eV and the PAW files O, S_GW and Zr_sv. The start is the lowest state of this charge in an earlier search of many sites, shapes and spins, in r²SCAN and HSE06. Its relaxation is in the meta-GGA r²SCAN, as a closed shell. That state's bonds, charges and core levels are used to choose at most three atoms, within 5.5 Å of the defect. On that structure, r²SCAN, the screened hybrid HSE06 and the GGA PBEsol give each one's binding energy as the difference of two total energies (ΔSCF), without and with a whole core hole. Its electron leaves the cell, the valence electrons relax, and the atoms and the other core electrons are held. The hole has no spin, and there is no spin–orbit coupling. Such an energy holds a constant of the PAW file, so only its shift is given, from a reference in the same supercell. Our own code aligns each cell with the perfect one by its far atoms' core levels, and takes out the potential of a charged defect's images, as Kumagai and Oba's point charges (Phys. Rev. B 89, 195205) in the crystal's calculated static permittivity. Bader charges are from critic2, with the smooth valence density summed in the whole density's basins, so they can differ from all-electron ones. The warm-ups start from neutral atoms' density, which in a charged cell draws a harmless warning from VASP's mixer (BRMIX).", "definitions": "A positive shift is to a higher binding energy. It's that between two peaks of one sample, with one Fermi level, in the limit of few defects. A defect that moves the Fermi level also moves all the peaks together, which isn't counted. A charged defect's own potential is counted, with no screening by free carriers or by a nearby defect of the other sign. The initial-state part is from the Kohn–Sham core level in the ground state, and the screening part is the rest, which is negative where the electrons screen the hole better than at the reference. The final state is the one that an SCF with a closed shell reached, and there are no satellites, widths or intensities. Few atoms lie beside a dilute defect, so a shift doesn't show that its peak could be seen. A small v is a vacancy.", "lab_check": "This method missed its lab check, whose mark was a mean miss of 25%. On 36 shifts of a host's atom with one or two known bonds changed, r²SCAN's mean miss was 0.63 eV, or 56% of the measured shifts' mean size (59% in HSE06 and 52% in PBEsol). Of the 34 that were measured at 0.3 eV or more, it gave 33 the right sign and 1 almost no shift, but it gave the smaller shift of Si–H in silicon the wrong sign. All are lines of O, C, Si, Ge or As, so no metal's line was checked, and none was measured at a lone defect in a bulk crystal. They are of the same bond at a surface, at an interface or in a film, where its strain, screening and charge differ. Our shift was too large in 13 of the 14 where our defect was charged (mostly O–H), and too small in 15 of the 22 where it was neutral. On 6 shifts between two forms of a guest, mostly in heavily doped or implanted samples, r²SCAN's mean miss was 2.55 eV (89%), with every sign right. Most of that miss is from two shifts in SiO₂ between forms of opposite charge, which it made about 2.5 times too large.", "known_error": "In our tests in r²SCAN, a cell about twice as large moved 35 shifts at 16 charged defects by a mean 0.02 eV (1.5% of their mean size) and at most 0.08, and 12 shifts at 6 neutral ones by a mean 0.04 eV (6%) and at most 0.15, at a deep defect in silicon. A cutoff of 600 eV with harder PAW files for the light elements moved 20 shifts by a mean 0.01 eV (0.7%). Like atoms' core levels in the perfect cells differ by up to 0.04 eV, and mostly by under 0.01, so a shift of under 0.1 eV means little. Searching 47 defects again, with three times the random moves, found a state that was over 0.1 eV lower at 5 of their 154 stable charges (3%), all in oxides.", "notes": ["A list of an atom's neighbours stops at twelve or fourteen, and may skip mere contacts, so more atoms can lie within its range of lengths.", "S's own line isn't given, as this defect is the reference for S's other forms in this crystal."], "lines": [{"line": "Zr 3d", "atom": "Zr2", "which": "the Zr whose bonds the defect changes most, or one of several such, which is on or near a site of its own, 2.4 Å from the nearest part of the defect", "neighbours_in_r²SCAN": "6 O at 2.05 to 2.35 Å and 1 S at 2.40 Å", "Bader_charge_in_r²SCAN_e": 2.55, "against": "the line of Zr in the perfect crystal", "shift_eV": {"r²SCAN": -0.36, "HSE06": -0.37, "PBEsol": -0.34}, "agreement_between_methods": "The three methods agree on the sign. They span 0.03 eV, or 8% of their mean size.", "parts_in_r²SCAN_eV": {"initial_state": -0.17, "screening": -0.19}, "alignment_and_images_included_in_r²SCAN_eV": 0.07, "reference_sites_in_r²SCAN": [{"neighbours": "7 O at 2.05 to 2.27 Å", "Bader_charge_e": 2.66}]}, {"line": "O 1s", "atom": "O20", "which": "of the O at and around the defect, the one with the largest initial-state shift, which is on or near a site of its own, 4.3 Å from the nearest part of the defect", "neighbours_in_r²SCAN": "4 Zr at 2.10 to 2.27 Å", "Bader_charge_in_r²SCAN_e": -1.34, "against": "the line of O on the same kind of site in the perfect crystal", "shift_eV": {"r²SCAN": 0.27, "HSE06": 0.27, "PBEsol": 0.26}, "shift_from_the_mean_line_of_all_its_sites_eV": {"r²SCAN": 0.49, "HSE06": 0.52, "PBEsol": 0.48}, "agreement_between_methods": "The three methods agree on the sign. They span 0.01 eV, or 4% of their mean size.", "parts_in_r²SCAN_eV": {"initial_state": 0.24, "screening": 0.03}, "alignment_and_images_included_in_r²SCAN_eV": 0.07, "reference_sites_in_r²SCAN": [{"is_this_atom's": true, "share": 0.5, "neighbours": "4 Zr at 2.15 to 2.27 Å", "Bader_charge_e": -1.36, "shift_from_the_mean_eV": 0.22}, {"share": 0.5, "neighbours": "3 Zr at 2.05 to 2.16 Å", "Bader_charge_e": -1.3, "shift_from_the_mean_eV": -0.22}]}, {"line": "O 1s", "atom": "O7", "which": "of the O at and around the defect, the one with the largest negative initial-state shift, which is on or near a site of its own, 2.8 Å from the nearest part of the defect", "neighbours_in_r²SCAN": "3 Zr at 2.04 to 2.28 Å", "Bader_charge_in_r²SCAN_e": -1.3, "against": "the line of O on the same kind of site in the perfect crystal", "shift_eV": {"r²SCAN": -0.27, "HSE06": -0.27, "PBEsol": -0.24}, "shift_from_the_mean_line_of_all_its_sites_eV": {"r²SCAN": -0.49, "HSE06": -0.52, "PBEsol": -0.46}, "agreement_between_methods": "The three methods agree on the sign. They span 0.03 eV, or 12% of their mean size.", "parts_in_r²SCAN_eV": {"initial_state": -0.15, "screening": -0.12}, "alignment_and_images_included_in_r²SCAN_eV": 0.07, "reference_sites_in_r²SCAN": [{"share": 0.5, "neighbours": "4 Zr at 2.15 to 2.27 Å", "Bader_charge_e": -1.36, "shift_from_the_mean_eV": 0.22}, {"is_this_atom's": true, "share": 0.5, "neighbours": "3 Zr at 2.05 to 2.16 Å", "Bader_charge_e": -1.3, "shift_from_the_mean_eV": -0.22}]}], "structure_in_r²SCAN": {"shape": "One S lies 0.74 Å from a 3-fold site of O, with 4 Zr at 2.40 to 3.04 Å and 8 O at 2.70 to 3.03 Å. The site of O that holds S is of kind 2 of 2, which has 3 Zr at 2.05 to 2.16 Å in the perfect crystal.", "largest_force_eV_per_Å": 0.03, "triplet_above_the_closed_shell_at_this_structure_and_k_point_eV": 3.69, "nearest_and_most_shifted_atoms": {"columns": "atom, x, y and z (Å from the defect's middle), Bader charge (e), and initial-state shift (eV; O 1s and Zr 3d) from its own site in the perfect crystal, or for one of the defect's own atoms from its reference", "rows": ["S1 0.000 0.000 0.000 -1.11 –", "Zr2 1.080 2.126 -0.231 +2.55 -0.17", "Zr3 -2.241 -0.816 0.258 +2.55 -0.14", "Zr4 0.492 -0.327 2.510 +2.59 +0.06", "O5 -1.023 -2.477 -0.339 -1.29 -0.15", "O6 2.066 0.903 1.513 -1.36 -0.04", "O7 0.341 1.519 -2.306 -1.30 -0.15", "O8 1.621 -1.911 1.317 -1.35 -0.05", "O9 -1.304 -1.340 2.189 -1.30 +0.03", "O10 2.592 0.841 -1.165 -1.35 -0.11", "O11 2.022 -1.762 -1.350 -1.36 -0.07", "O12 -2.704 0.748 -1.148 -1.35 +0.03", "Zr13 1.319 -0.232 -2.725 +2.65 +0.06", "O14 -0.772 2.984 -0.437 -1.30 +0.12", "Zr15 3.116 -0.683 0.281 +2.67 +0.08", "O16 -0.418 -1.319 -2.986 -1.30 +0.05", "Zr17 0.869 -3.332 -0.125 +2.66 +0.14", "O18 -3.234 -1.793 -1.363 -1.35 +0.15", "O19 1.632 3.463 1.256 -1.35 +0.14", "O20 2.088 3.549 -1.402 -1.34 +0.24"]}, "primitive_cell_Å": ["5.1534 0.0000 -0.0098", "0.0000 5.2249 0.0000", "-0.8617 0.0000 5.2606"], "supercell_matrix": [[-1, -2, -1], [1, -2, 1], [-2, 1, 1]], "nearest_image_Å": 12.5}, "run_times": ["r²SCAN relaxation in VASP, with core levels and a triplet's single point (144 atoms): 1,142 s on 16 vCPUs (AMD EPYC).", "r²SCAN relaxation of the perfect cell in VASP, with core levels and Bader charges (144 atoms): 405 s on 16 vCPUs (AMD EPYC).", "r²SCAN single point in VASP, and its Bader charges in critic2, 2 runs (144 atoms): 299 to 312 s each on 16 vCPUs (AMD EPYC).", "r²SCAN single points without a core hole and with each, in VASP, from a semilocal warm-up, 3 runs (144 atoms): 577 to 811 s each on 16 vCPUs (AMD EPYC).", "HSE06 single point without a core hole, in VASP, from a semilocal warm-up, 2 runs (144 atoms): 1,351 to 1,499 s each on 16 vCPUs (AMD EPYC).", "HSE06 single point with a core hole, in VASP, from a semilocal warm-up, 6 runs (144 atoms): 725 to 1,381 s each on 16 vCPUs (AMD EPYC, Intel Xeon).", "PBEsol single points without a core hole and with each, in VASP, from a semilocal warm-up, 3 runs (144 atoms): 239 to 614 s each on 16 vCPUs (AMD EPYC).", "PBEsol single point without a core hole, in VASP, from a semilocal warm-up (144 atoms): 140 s on 16 vCPUs (AMD EPYC)."]}